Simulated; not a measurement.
{"material": "amorphous Ge₄₁As₂₀Sb₈Te₃₁", "nominal_atomic_percent": {"As": 20.0, "Ge": 41.0, "Sb": 8.0, "Te": 31.0}, "how_its_cells_were_made": "A learned potential (a NEP) cooled 6 melts of about 100 atoms (starting temperature 1200 K) at 0.7 K/ps, under 0.3 GPa, and another, PET-MAD, annealed them. VASP, in r²SCAN+rVV10 without spin, then relaxed each glass's atoms and volume at 0 K. The melts were cooled under a load, which was chosen to bring six trial glasses near their measured densities. So fast a quench leaves more disorder than a real glass has, and the composition may really crystallise or unmix.", "cell": "Number 4 of 6. One cell's values scatter about the glass's.", "atoms_in_the_cell": {"As": 20, "Ge": 41, "Sb": 8, "Te": 31}, "structure": {"method": "A learned potential's quench, last relaxed in r²SCAN+rVV10 by our DFT code.", "cubic_cell_side_angstrom": 14.21, "positions_angstrom": {"As": [[9.39, 3.63, 11.9], [12.09, 9.76, 0.33], [4.36, 5.96, 7.9], [3.17, 6.91, 14.01], [11.98, 8.67, 5.9], [3.82, 13.65, 10.74], [9.61, 11.62, 6.58], [12.35, 5.01, 5.67], [0.06, 9.26, 6.39], [9.77, 7.05, 3.3], [9.69, 9.91, 8.42], [13.05, 11.29, 4.1], [7.78, 1.1, 0.44], [0.62, 0.98, 12.9], [6.26, 9.12, 9.61], [7.7, 8.52, 7.67], [10.57, 6.41, 0.89], [14.05, 7.26, 2.9], [14.13, 0.07, 10.73], [9.57, 9.5, 2.83]], "Ge": [[8.78, 3.29, 0.05], [2.33, 2.82, 9.56], [12.33, 12.74, 11.37], [14.02, 7.79, 8.32], [13.03, 6.5, 0.79], [12.68, 12.96, 2.39], [3.92, 2.94, 6.01], [13.4, 11.59, 7.34], [5.99, 14.06, 5.71], [7.95, 11.03, 10.43], [3.46, 7.95, 2.24], [7.33, 10.55, 6.36], [14.17, 5.45, 7.41], [7.4, 10.15, 3.9], [8.23, 0.98, 6.38], [2.62, 1.41, 11.61], [5.81, 3.82, 4.58], [3.97, 8.35, 8.49], [10.82, 10.46, 4.74], [3.53, 4.95, 9.96], [6.97, 12.35, 12.34], [3.71, 7.26, 4.66], [1.19, 10.41, 11.57], [0.05, 3.07, 8.38], [4.56, 12.31, 12.68], [4.72, 12.02, 2.52], [1.68, 12.52, 10.28], [14.07, 4.47, 14.07], [5.13, 2.82, 2.36], [5.53, 6.14, 13.48], [13.57, 9.61, 2.35], [1.73, 8.65, 9.8], [11.35, 7.93, 8.34], [10.49, 3.18, 8.0], [12.04, 6.97, 4.22], [7.34, 7.08, 10.71], [10.87, 5.54, 12.5], [12.13, 2.1, 9.51], [2.36, 4.57, 0.16], [1.45, 12.99, 13.97], [11.54, 2.15, 12.03]], "Sb": [[10.0, 13.8, 0.04], [2.36, 12.04, 3.95], [5.83, 4.57, 11.3], [10.5, 3.96, 2.02], [12.94, 12.19, 13.98], [2.41, 5.36, 6.17], [11.56, 2.03, 5.73], [5.38, 12.08, 7.44]], "Te": [[6.19, 6.44, 4.71], [13.74, 8.25, 13.19], [7.28, 8.03, 13.15], [4.34, 13.8, 0.64], [6.96, 0.84, 12.19], [3.81, 9.47, 6.06], [0.21, 2.0, 5.99], [12.85, 2.59, 1.2], [7.09, 12.88, 3.5], [8.38, 11.52, 0.19], [10.09, 7.57, 10.89], [6.84, 4.85, 1.23], [12.72, 10.67, 9.89], [8.24, 2.88, 4.43], [4.15, 2.86, 13.2], [10.53, 14.19, 3.0], [0.95, 14.06, 2.34], [7.93, 2.72, 8.44], [5.67, 9.51, 1.9], [1.98, 6.54, 11.36], [3.76, 9.9, 12.5], [2.74, 4.1, 2.65], [4.49, 1.88, 8.37], [3.75, 0.61, 4.5], [1.88, 10.14, 1.65], [9.99, 13.82, 11.23], [11.42, 0.08, 7.93], [13.25, 4.43, 11.56], [1.7, 12.51, 7.69], [10.25, 5.74, 7.08], [7.47, 13.2, 8.96]]}}, "density": {"method": "The volume that VASP's r²SCAN+rVV10 gave after the learned potential's quench.", "known_error": "It was about 4% under the measured density in 32 chalcogenide glasses and films.", "g_per_cm3": 5.44}, "thermal_conductivity": {"method": "Calculated by the harmonic theory of Allen and Feldman, in r²SCAN+rVV10 without spin, by our plane-wave PAW DFT code. That relaxed the cell's atoms again at its volume, to 0.003 eV/Å, and found its force constants by perturbation theory, at 300 eV and Γ. They were interpolated to 4×4×4 wavevectors. The long-ranged forces of the Born charges are left out in this cell, where the filled and empty levels at that k-point, which may be a defect's, lie within 0.5 eV, and the levels there are smeared by 0.05 eV. A mode's diffusivity sums its couplings to the others by the heat flux, and we gave that sum's delta function a Gaussian's standard deviation of 0.39 meV, which is four spacings of the lower half of the modes. The modes have Bose–Einstein statistics, and the structure is frozen at every temperature. Anharmonicity, the long free paths of sound waves, any electrons' heat and a film's interfaces are left out.", "known_error": "It usually reads low, and it failed its check on changes. For about 35 chalcogenide glasses and films at room temperature, it gave a median of about 0.75 of the measured value, and 0.6 to 1.15 for eight in ten. Most bulk selenides read about 0.7, as did Ge₂Sb₂Te₅, the best-measured film, while one laboratory's films and two Te-rich glasses mostly read high. It followed the changes among bulk Ge–Ga–Se glasses, but among like tellurides it did worse than assuming none. Other temperatures are unchecked, and many such glasses soften or crystallise below 600 K.", "at_300_k_w_per_m_k": 0.174, "along_x_y_and_z_at_300_k_w_per_m_k": [0.178, 0.169, 0.175], "by_temperature_w_per_m_k": {"100 K": 0.159, "150 K": 0.168, "200 K": 0.171, "250 K": 0.173, "300 K": 0.174, "400 K": 0.175, "500 K": 0.176, "600 K": 0.176}}, "run_times": ["r²SCAN+rVV10 relaxation, perturbation theory and Allen–Feldman sums in our DFT code (100 atoms): 875 s on 16 vCPUs (AMD EPYC)."]}